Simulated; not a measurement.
{"formula": "Ba2NiUO6", "space_group": "Fm-3m", "property": "magnetic ground state among collinear orders", "method": {"name": "r²SCAN+U (U = 2.4 eV on Ni and 1 eV on uranium)", "program": "dft", "known_error": "On oxides and halides with a U in our tests, it told rightly whether a magnet has a net moment or is an antiferromagnet in 158 of 184, missed measured ordered moments by 0.3 μB on average, and gave an order to 10 of 11 that really have none."}, "notes": ["The moments are spins alone, and a site's is that within a sphere whose radius is about 0.4 of its atom's shortest bond.", "The values with spin–orbit coupling rest on a further run, with no atom moved and the spins started along c. All the others leave it out.", "In our tests on oxides of divalent Mn or Ni, the gap in r²SCAN with a U was mostly too narrow, by up to 1.8 eV.", "With spin–orbit coupling a gap in r²SCAN+U is usually too narrow, so it needn't be nearer the real one than the gap without."], "caution": "Some of these results are doubtful; see the notes after them.", "values": {"magnetic_order": "ferromagnetic", "kind_of_order_is_decided_in_this_method": false, "net_moment_μB_per_formula_unit": 2.0, "magnetisation_T": 0.16, "site_moments_μB": {"Ni": 1.69, "U": 0.12}, "with_spin_orbit": {"sizes_of_spin_moments_μB": {"Ni": 1.69}, "net_spin_moment_μB_per_formula_unit": 1.99}, "without_it_on_the_same_k_points": {"sizes_of_spin_moments_μB": {"Ni": 1.69}, "net_spin_moment_μB_per_formula_unit": 2.0}, "list_of_orders": [{"order": "parallel spins", "energy_meV_per_magnetic_atom": 0}, {"order": "spins opposed in 2/3 of the Ni–Ni pairs at 5.91 Å", "energy_meV_per_magnetic_atom": 0.2}, {"order": "spins opposed in 1/4 of the Ni–Ni pairs at 5.91 Å", "energy_meV_per_magnetic_atom": 3.8}, {"order": "spins opposed in half of the Ni–Ni pairs at 5.91 Å", "energy_meV_per_magnetic_atom": 7.7}]}, "structure": {"cell": {"a": 8.353}, "sites": [["Ba", "8c", 0.25, 0.25, 0.25], ["Ni", "4a", 0, 0, 0], ["U", "4b", 0.5, 0.5, 0.5], ["O", "24e", 0.2508, 0, 0]], "relaxed_in": "r²SCAN+U (U = 2.4 eV on Ni and 1 eV on uranium)", "starting_structure": "a calculated one from the Materials Project"}, "measured": ["The measured magnetic order of its Ni atoms is ferromagnetic, by magnetic susceptibility and specific heat, on a polycrystal, at low temperature (Hinatsu and Doi, Journal of Solid State Chemistry, 2006).", "A real order can be non-collinear, or repeat over a longer distance than any of the few arrangements that are calculated."], "ground_state": {"method": "r²SCAN+U", "program": "dft", "energy_above_hull_meV_per_atom": 0}, "notes_on_the_results": {"notes": ["By their coarse meshes of k-points, the list's energies can be several meV off.", "The magnetic order is undecided, since the lowest states are too close to rank with confidence. One of them has opposed spins and no net moment, and the values are for another.", "No state is clearly lower than this one, of those found from five collinear starts. The list's distances and energies, per Ni, are from rougher runs with fewer k-points, on the structure relaxed from parallel spins. With the full k-points, and relaxed only where that promised a gain, the best other state lies 0.2 meV per Ni lower. That is so slight that parallel spins are shown by convention. The list leaves out the state without moments, which lies at +2456."]}}